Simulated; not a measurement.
{"formula": "C16H24N6O22", "space_group": "P-1", "property": "relaxed structure and formation energy", "method": {"name": "r²SCAN+rVV10", "program": "dft", "known_error": "On molecular and organic crystals with hydrogen in our tests, none with a Hubbard U, it put 14 formation energies 0.1 eV per atom below their measured enthalpies, and made volumes 5% too small, on average. Its competing phases and elements may have used any of our builds. Put on one zero, their energies agreed within 0.13 meV per atom in nine of ten, but about one magnetic run in fifty ended in another state."}, "notes": ["The hull is built from a list of measured and predicted phases of these elements, in the same method. Most of those were relaxed by a learned potential and then loosely by DFT, which in a few left the potential's cell as it was.", "The formation energy leaves out zero-point energy, which matters with so much hydrogen, and in our tests those of compounds rich in N–H bonds lay 0.06 to 0.19 eV per atom below their measured enthalpies.", "The cohesive energy is relative to free atoms, and not to free molecules.", "An organic compound can lie far above the hull and still keep, since its bonds change only over high barriers.", "The groups are judged by their atoms' distances, and leave out bonds to metals.", "A label such as C1 counts that element's sites, in the structure's order.", "The formation energy is relative to graphite, H₂ molecules, O₂ molecules and N₂ molecules.", "Our list of phases has no other structure of this formula, so none was compared.", "In a crystal of molecules, the gap in r²SCAN+rVV10 was typically 35 to 45% narrower than by G₀W₀ in our tests."], "values": {"formation_energy_eV_per_atom": -0.767, "energy_above_hull_meV_per_atom": 148, "cohesive_energy_eV_per_atom": 4.75, "band_gap_eV": 2.75, "gap_is_direct": false, "least_direct_gap_eV": 2.77, "density_g_per_cm3": 1.86, "volume_Å3_per_atom": 8.58, "magnetic_order": "none", "covalent_groups_of_non_metals_per_formula_unit": {"C8H3N2O8": 2, "H2O": 6, "N2H6": 1}, "dimensions_of_bonding": 0, "is_polar": false, "nearest_neighbours_Å": {"H–O": 0.97, "H–N": 1.03, "C–O": 1.22, "C–N": 1.33}, "neighbours": {"C1, C2, C7 and C8": "2 O at 1.22 to 1.31 Å (126° apart) and 1 C at 1.50 to 1.51 Å", "C3, C4, C5 and C6": "1 N at 1.33 Å and 2 C at 1.39 to 1.51 Å", "H1, H2 and H5": "1 O at 0.99 to 1.03 Å, facing 1 O at 1.53 to 1.71 Å (O–H···O 167 to 175°)", "H3 and H6": "1 O at 0.98 to 0.99 Å, facing 1 N at 1.85 to 1.88 Å (O–H···N 167 to 174°)", "H4": "1 O at 0.97 Å, facing 1 O at 2.32 Å (O–H···O 133°)", "H7": "2 O at 1.08 and 1.37 Å (176° apart)", "H8 and H9": "1 N at 1.03 to 1.05 Å, facing 1 O at 1.79 to 1.96 Å (N–H···O 152 to 156°)", "H10": "1 N at 1.06 Å, facing 1 O at 1.66 Å (N–H···O 173°)", "H11 and H12": "1 O at 0.98 to 0.99 Å, facing 1 O at 1.77 to 1.80 Å (O–H···O 160 to 162°)", "O1, O2, O5, O10 and O11": "1 C at 1.22 to 1.28 Å", "O3 and O8": "2 H at 0.97 to 0.99 Å (105 to 106° apart)", "O4, O6 and O7": "1 H at 1.02 to 1.08 Å and 1 C at 1.29 to 1.31 Å", "O9": "3 H (2 at 0.98 and 1 at 1.37 Å)", "N1 and N2": "2 C at 1.33 Å (118 to 119° apart)", "N3": "3 H (1 at 1.03, 1 at 1.05 and 1 at 1.06 Å) and 1 N at 1.43 Å"}, "lowest_mixture_of_other_formulas": [{"formula": "NH4HCO3", "space_group": "Pccn", "share_of_atoms": 0.662, "formation_energy_eV_per_atom": -0.965, "structure_is_from": "the Materials Project"}, {"formula": "CO2", "space_group": "Pa-3", "share_of_atoms": 0.154, "formation_energy_eV_per_atom": -1.384, "structure_is_from": "the Materials Project"}, {"formula": "C", "share_of_atoms": 0.096}, {"formula": "C3H3O3N3", "space_group": "C2/c", "share_of_atoms": 0.088, "formation_energy_eV_per_atom": -0.711, "structure_is_from": "the Materials Project"}], "energy_above_that_mixture_meV_per_atom": 148}, "structure": {"cell": {"a": 7.136, "b": 9.175, "c": 9.391, "alpha": 83.03, "beta": 85.15, "gamma": 73.17}, "sites": [["C", "2i", 0.1119, 0.2597, 0.3313], ["C", "2i", 0.1417, 0.9714, 0.1947], ["C", "2i", 0.1656, 0.2405, 0.175], ["C", "2i", 0.1868, 0.1075, 0.11], ["C", "2i", 0.2603, 0.3558, 0.9633], ["C", "2i", 0.2813, 0.2228, 0.8971], ["C", "2i", 0.3222, 0.4896, 0.8881], ["C", "2i", 0.3396, 0.2084, 0.7397], ["H", "2i", 0.0158, 0.6224, 0.3064], ["H", "2i", 0.1765, 0.7548, 0.1888], ["H", "2i", 0.1791, 0.5287, 0.2015], ["H", "2i", 0.1924, 0.887, 0.536], ["H", "2i", 0.2368, 0.2354, 0.5103], ["H", "2i", 0.3244, 0.9189, 0.8804], ["H", "2i", 0.3011, 0.7069, 0.8945], ["H", "2i", 0.3256, 0.4812, 0.5783], ["H", "2i", 0.3389, 0.5451, 0.4016], ["H", "2i", 0.3711, 0.6528, 0.5279], ["H", "2i", 0.3741, 0.8454, 0.7315], ["H", "2i", 0.3987, 0.8805, 0.4641], ["O", "2i", 0.0475, 0.661, 0.6288], ["O", "2i", 0.0573, 0.9819, 0.3135], ["O", "2i", 0.1547, 0.6039, 0.2727], ["O", "2i", 0.1986, 0.8488, 0.127], ["O", "2i", 0.2285, 0.3056, 0.6508], ["O", "2i", 0.2457, 0.6155, 0.947], ["O", "2i", 0.2618, 0.1967, 0.4106], ["O", "2i", 0.3306, 0.8374, 0.5471], ["O", "2i", 0.3785, 0.8229, 0.8361], ["O", "2i", 0.4408, 0.4719, 0.7851], ["O", "2i", 0.4821, 0.1021, 0.7077], ["N", "2i", 0.201, 0.3633, 0.1009], ["N", "2i", 0.2453, 0.1, 0.9718], ["N", "2i", 0.3972, 0.5389, 0.5014]], "relaxed_in": "r²SCAN+rVV10", "before_relaxation": {"source": "a measured one from the Crystallography Open Database", "space_group": "P-1", "cell": {"a": 7.387, "b": 9.345, "c": 9.494, "alpha": 82.93, "beta": 83.73, "gamma": 72.24}, "sites": [["C", "2i", 0.1143, 0.2649, 0.3342], ["C", "2i", 0.1434, 0.9794, 0.1987], ["C", "2i", 0.1679, 0.2439, 0.1782], ["C", "2i", 0.1866, 0.1136, 0.1134], ["C", "2i", 0.2602, 0.3553, 0.9659], ["C", "2i", 0.2772, 0.2249, 0.9001], ["C", "2i", 0.3201, 0.4865, 0.8893], ["C", "2i", 0.3337, 0.2083, 0.7425], ["H", "2i", 0.049, 0.627, 0.302], ["H", "2i", 0.184, 0.786, 0.181], ["H", "2i", 0.192, 0.558, 0.215], ["H", "2i", 0.216, 0.878, 0.54], ["H", "2i", 0.248, 0.243, 0.505], ["H", "2i", 0.277, 0.851, 0.836], ["H", "2i", 0.294, 0.673, 0.904], ["H", "2i", 0.342, 0.47, 0.571], ["H", "2i", 0.353, 0.547, 0.412], ["H", "2i", 0.362, 0.651, 0.537], ["H", "2i", 0.378, 0.833, 0.743], ["H", "2i", 0.395, 0.873, 0.47], ["O", "2i", 0.0422, 0.6644, 0.623], ["O", "2i", 0.0649, 0.9888, 0.3172], ["O", "2i", 0.161, 0.6104, 0.2759], ["O", "2i", 0.1973, 0.8587, 0.1296], ["O", "2i", 0.2256, 0.3034, 0.6564], ["O", "2i", 0.2461, 0.6105, 0.9501], ["O", "2i", 0.262, 0.2091, 0.4084], ["O", "2i", 0.3313, 0.8343, 0.5446], ["O", "2i", 0.3699, 0.8205, 0.8387], ["O", "2i", 0.4307, 0.4701, 0.7846], ["O", "2i", 0.4732, 0.1038, 0.7107], ["N", "2i", 0.2046, 0.3638, 0.1037], ["N", "2i", 0.2416, 0.1047, 0.9753], ["N", "2i", 0.399, 0.5372, 0.5011]]}}, "measured": ["The calculation began from the structure of COD 2215199 (Starosta and Leciejewicz, Acta Crystallographica E, 2007, doi:10.1107/S1600536807038135)."], "notes_on_the_results": {"notes": ["DFT reaches this structure both by itself and after a learned potential has taken the relaxation's first steps. No distortion of lower symmetry was looked for, except any that an order of spins or orbitals brings, so the crystal may be unstable against one.", "Its volume ends 6% smaller than in the measured structure from which it began. The calculation leaves out thermal and zero-point expansion.", "The strongest bonds, judged by their lengths, form separate C₈H₅O₉N₂, N₂H₆ and H₂O groups, and the shortest contact between those is H–O at 1.53 Å. That joins two of one kind of part, and not parts of different kinds. Between atoms other than H it is O–O at 2.54 Å.", "No moments survive from a start with parallel spins.", "The band gap is indirect, from a point near k = (0.5, 0.2, 0.52) to the zone-boundary point k = (0, 0.5, 0.5). The least direct gap lies at the zone-boundary point k = (0.5, 0, 0.5). Here k is in the reciprocal axes of the conventional cell."]}, "run_times": {"relaxation_and_ground_state": ["The learned potential PET-MAD, first guess at the structure, which DFT may not use (68 atoms): 59 s on 4 vCPUs (AMD EPYC).", "r²SCAN+rVV10 single point, 2 runs (68 atoms, 18 k-points, spin-polarised): 25 to 26 s each on 16 vCPUs (Intel Xeon).", "r²SCAN+rVV10 relaxation, 4 runs (68 atoms): from 12 s (12 k-points, 5 steps) to 51 s (18 k-points, 12 steps) on 16 vCPUs (Intel Xeon), summing to 2.2 min.", "r²SCAN+rVV10 single point with band energies, 2 runs (68 atoms, 24 k-points): 35 s (bands at 30 k-points) and 41 s (bands at 77 k-points) on 16 vCPUs (Intel Xeon).", "Together these used 73 vCPU-minutes."]}}